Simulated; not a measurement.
{"formula": "K2Pd2USe4", "space_group": "C2/m", "property": "a calculation that gave no result", "of": {"calculation": "harmonic phonons", "settings": {"functional": "r2SCAN", "listed": true}}, "method": {"name": "harmonic phonons, for the crystal as relaxed in r²SCAN+rVV10", "program": "dft"}, "notes": ["The remaining notes are on the crystal's structure and ground state.", "A partly filled 5f shell has several states in r²SCAN, and a calculation can end in one that is up to 0.1 eV per atom above the lowest, with another gap and another ranking of the magnetic orders. In our tests, r²SCAN's volumes for metals with moments on uranium ran from 4% too small to 7% too large.", "DFT can miss strong correlation in the 5f bands of uranium, so the real states at the Fermi level may be quite different.", "r²SCAN+rVV10 can give a metal moments that are too large, or that the real one lacks, and can choose the wrong order."], "caution": "The crystal's structure or ground state is in some doubt; see the notes after the results.", "structure": {"cell": {"a": 14.83, "b": 4.089, "c": 7.804, "beta": 109.84}, "sites": [["K", "4i", 0.1343, 0, 0.5731], ["Pd", "4i", 0.3137, 0, -0.0051], ["U", "2a", 0, 0, 0], ["Se", "4i", 0.1953, 0, 0.1953], ["Se", "4i", 0.4858, 0, 0.2409]], "relaxed_in": "r²SCAN+rVV10", "starting_structure": "a calculated one from the Alexandria database"}, "ground_state": {"method": "r²SCAN+rVV10", "program": "dft", "energy_above_hull_meV_per_atom": 38, "magnetic_order": "antiferromagnetic"}, "notes_on_the_results": {"notes": ["No spectrum is given, since one of its calculations didn't finish.", "The remaining notes are on the crystal's structure and ground state.", "The ground state's moments on uranium are the spins alone, without the orbital moments that spin–orbit coupling brings. The real moments on uranium, and their order, may be quite different, and in many such metals they vanish."]}, "run_times": {"this_calculation": ["r²SCAN+rVV10 single point, with its SCF unconverged, 45 runs (spin-polarised): from 13 min (18 atoms, 192 k-points) to 2.5 h (36 atoms, 96 k-points) on 16 vCPUs, summing to 42 h.", "r²SCAN+rVV10 single point, 2 runs (18 atoms, 192 k-points, spin-polarised): 8.7 to 9.0 min each on 16 vCPUs.", "r²SCAN+rVV10 single point, unfinished (36 atoms, 96 k-points, spin-polarised): 5.0 h on 16 vCPUs (Intel Xeon).", "Together these used 764 vCPU-hours."]}}